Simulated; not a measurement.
{"formula": "C16H6O8Pb2", "space_group": "C2/m", "property": "band gap under pressure", "method": {"name": "r²SCAN+rVV10, from cells of slightly less and more volume with the shape and atoms relaxed, at 0 K", "program": "dft", "known_error": "In our tests of r²SCAN on nine mostly stiff crystals without moments, the gap's dE/d ln V was on average 1.0 eV from the measured one and its dE/dP 7 meV per GPa, though a soft crystal's error per GPa can be many times that."}, "notes": ["Its molecules, chains or layers are only weakly bound to one another, so the modulus, and any slope per GPa, is rough.", "The slopes leave out spin–orbit coupling, which can change them.", "The remaining notes are on the crystal's structure and ground state.", "The gap in r²SCAN+rVV10 is typically 20 to 30% too narrow, by our tests."], "structure": {"cell": {"a": 9.13, "b": 18.686, "c": 4.608, "beta": 117.89}, "sites": [["Pb", "4g", 0, 0.2254, 0], ["H", "4i", 0.113, 0, 0.396], ["H", "8j", 0.0911, 0.3847, 0.7246], ["C", "4i", 0.1986, 0, 0.6556], ["C", "4i", 0.4344, 0, 0.3263], ["C", "8j", 0.1305, 0.4361, 0.8449], ["C", "8j", 0.1889, 0.1323, 0.6407], ["C", "8j", 0.2466, 0.4358, 0.1757], ["O", "8j", 0.1202, 0.1274, 0.3308], ["O", "8j", 0.2047, 0.1908, 0.7917]], "relaxed_in": "r²SCAN+rVV10", "starting_structure": "a measured one from the Crystallography Open Database"}, "values": {"gap_slope_with_pressure_meV_per_GPa": -65.9, "gap_slope_with_log_volume_eV": 2.03, "least_direct_gap_slope_with_log_volume_eV": 2.03, "hydrostatic_bulk_modulus_GPa": 30.8}, "ground_state": {"method": "r²SCAN+rVV10", "program": "dft", "energy_above_hull_meV_per_atom": 172, "band_gap_eV": 2.63, "band_gap_with_spin_orbit_eV": 2.62, "magnetic_order": "none"}, "notes_on_the_results": {"notes": ["With 2% less and more volume (steps of 0.02 in ln V), and the shape and atoms relaxed, the pressure changes by +0.66 and −0.57 GPa, which is a bulk modulus of 30.8 GPa. Each 1% of volume changes a by 0.45%, b by 0.38% and c by 0.34%, and the angles too.", "The r²SCAN+rVV10 gap changes by −41 meV when squeezed and by +40 meV when stretched, so dE/d ln V is 2.03 eV and dE/dP is −65.9 meV per GPa.", "The gap stays direct, so the least direct gap has nearly the same slope."]}, "run_times": {"this_property": ["r²SCAN+rVV10 relaxation in a fixed cell, 7 runs (32 atoms, 120 k-points): from 17 s (1 step) to 39 s (6 steps) on 16 vCPUs (AMD EPYC), summing to 3.2 min.", "r²SCAN+rVV10 single point with band energies, 3 runs (32 atoms, 36 k-points, bands at 59 k-points): 10 to 13 s each on 16 vCPUs (AMD EPYC), summing to 34 s.", "Together these used 61 vCPU-minutes."]}}